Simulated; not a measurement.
{"formula": "PbMgO3", "space_group": "R3c", "property": "lattice thermal conductivity", "of": {"temperature_K": 600}, "method": {"name": "the phonons' Boltzmann equation with three-phonon, four-phonon and isotope scattering, and wave-like tunnelling between branches, on forces from r²SCAN", "program": "Our DFT code, phono3py 4.13 and FourPhonon 1.3, with our own scripts for the force constants", "known_error": "In our test of r²SCAN near 300 K on 44 crystals that are bonded in three dimensions, it lay typically 13% above single crystals' measured values and 50% above polycrystals', and one in ten was off by a factor of 2."}, "notes": ["The crystal is taken as perfectly ordered, and any mixing of its elements on one kind of site, as in a solid solution, would usually lower the conductivity, and greatly if their masses differ widely.", "The conductivity is a mean over directions, for the perfect lattice as it is at 0 K, whether or not that survives to this temperature.", "The force constants were fitted to the forces in 142 randomly displaced supercells, with Born charges found by perturbation theory in our DFT code with r²SCAN.", "The strongest bonds set the cubic forces' share, which says little of a loosely held atom.", "The carriers' medians are weighted by the heat that each mode carries, and that of the free path needn't be the product of the other two. These medians follow whichever modes still carry the heat, so more scattering can raise them.", "Branches are counted from the lowest at each wavevector.", "The phonons' mesh has 1,089 wavevectors, and a listed mode's share of the heat is that of all its equivalent wavevectors together. The modes nearest Γ also stand for the longer waves that the mesh misses, so their shares, and those of the lowest frequencies, depend on the mesh.", "Tunnelling between branches is in the conductivity, and is left out of the shares of the heat and of the medians.", "Wavevectors q are in the reciprocal axes of the conventional cell.", "The vibrations are calculated without spin–orbit coupling, which can shift them with such heavy atoms.", "The remaining notes are on the crystal's structure and ground state.", "The gap in r²SCAN is typically 20 to 30% too narrow, by our tests."], "caution": "The crystal's structure or ground state is in some doubt; see the notes after the results.", "values": {"conductivity_W_per_m_K": 4.7, "conductivity_by_axis_W_per_m_K": {"a": 4.5, "b": 4.5, "c": 5.2}, "isotopically_pure_conductivity_W_per_m_K": 4.8, "conductivity_in_100_nm_grains_W_per_m_K": 3.3, "conductivity_by_axis_within_one_100_nm_grain_W_per_m_K": {"a": 3.2, "b": 3.2, "c": 3.5}, "frequency_below_which_heat_is_carried_in_100_nm_grains_cm-1": {"50%": 71, "90%": 256}, "percent_of_heat_by_the_lowest_three_branches_in_100_nm_grains": 79, "lattice_thermal_diffusivity_mm2_per_s": 1.5, "isochoric_heat_capacity_MJ_per_m3_K": 3.22, "heat_carriers": {"median_free_path_nm": 33, "median_speed_km_per_s": 2.8, "median_lifetime_ps": 10, "percent_of_heat_capacity_that_carries_half_the_heat": 0.61}, "frequency_below_which_heat_is_carried_cm-1": {"50%": 59, "90%": 125}, "percent_of_heat_by_frequency_cm-1": {"0 to 50": 38, "50 to 100": 46, "100 to 150": 8, "150 to 200": 0, "200 to 250": 1, "250 to 300": 3, "over 300": 5}, "percent_of_heat_by_branch": {"1": 29, "2": 26, "3": 31, "4": 3, "5": 1, "6": 2, "7 to 30": 8}, "modes_that_carry_the_most_heat": [{"branch": 3, "at": "q = (1/11, 0, 0)", "equivalent_wavevectors": 6, "frequency_cm-1": 37, "speed_km_per_s": 5.5, "lifetime_ps": 32, "percent_of_heat": 6.7}, {"branch": 1, "at": "q = (1/11, 0, 0)", "equivalent_wavevectors": 6, "frequency_cm-1": 20, "speed_km_per_s": 3.1, "lifetime_ps": 69, "percent_of_heat": 4.6}, {"branch": 3, "at": "q = (0, 0, 1/3)", "equivalent_wavevectors": 2, "frequency_cm-1": 39, "speed_km_per_s": 4.8, "lifetime_ps": 60, "percent_of_heat": 4.5}, {"branch": 2, "at": "q = (1/11, 0, 1/3)", "equivalent_wavevectors": 6, "frequency_cm-1": 30, "speed_km_per_s": 2.9, "lifetime_ps": 60, "percent_of_heat": 3.6}, {"branch": 1, "at": "q = (0, 1/11, 1/3)", "equivalent_wavevectors": 6, "frequency_cm-1": 30, "speed_km_per_s": 2.9, "lifetime_ps": 54, "percent_of_heat": 3.2}, {"branch": 2, "at": "q = (1/11, 0, 0)", "equivalent_wavevectors": 6, "frequency_cm-1": 20, "speed_km_per_s": 3.1, "lifetime_ps": 40, "percent_of_heat": 2.6}, {"branch": 3, "at": "q = (1/11, 0, 1/3)", "equivalent_wavevectors": 6, "frequency_cm-1": 53, "speed_km_per_s": 4.8, "lifetime_ps": 13, "percent_of_heat": 2.2}, {"branch": 3, "at": "q = (1/11, 1/11, 0)", "equivalent_wavevectors": 6, "frequency_cm-1": 62, "speed_km_per_s": 5.0, "lifetime_ps": 14, "percent_of_heat": 2.0}], "heat_capacity_weighted_anharmonic_linewidth_percent_of_frequency": 3.2, "cubic_forces_at_classical_thermal_displacements_percent_of_harmonic": 23, "four_phonon_percent_of_heat_carrying_phonons_scattering": 7, "tunnelling_percent_of_conductivity": 9}, "structure": {"cell": {"a": 5.397, "c": 14.343}, "sites": [["Pb", "6a", 0, 0, 0], ["Mg", "6a", 0, 0, 0.2129], ["O", "18b", 0.0463, 0.3593, 0.2786]], "relaxed_in": "r²SCAN", "starting_structure": "a calculated one, made by putting other elements into a structure from the Materials Project or the Crystallography Open Database and relaxing it with the learned potential PET-OMat"}, "ground_state": {"method": "r²SCAN", "program": "our DFT code", "energy_above_hull_meV_per_atom": 0, "magnetic_order": "none"}, "notes_on_the_results": {"notes": ["The conductivity would be 7% higher without four-phonon scattering, and unchanged in the relaxation-time approximation.", "Our own correction for the longest sound waves, which phono3py's mesh samples poorly, gives 13% of the conductivity.", "The grains' walls are taken to scatter every phonon. The conductivity in grains includes 0.43 W/(m K) of tunnelling, which was calculated again with the walls' scattering added to the modes' widths. The values by axis within one grain include tunnelling.", "Tunnelling isn't calculated again for the mean values without four-phonon scattering and with one isotope of each element, but is held at 0.43 W/(m K).", "By the fitted force constants, the lowest optical mode at Γ is 133 cm⁻¹, moving the atoms mostly along c, with 91% of its kinetic energy on Pb; and the lowest mode of the waves that double the cell, at q = (0, 1/2, 1), is 79 cm⁻¹, moving the atoms mostly along c, with 90% of its kinetic energy on Pb. A mode can be low because its atoms are heavy, so these shares needn't show which atom is held most loosely.", "A separate calculation of its harmonic spectrum, by frozen waves, found no imaginary mode at its own wavevectors.", "The remaining notes are on the crystal's structure and ground state.", "Only estimates put some other structures of this formula higher, so one may still be lower. They rest partly on a stored DFT result in VASP's r²SCAN, shifted by a fit to the scale of our DFT code's r²SCAN, and partly on structures that a learned potential relaxed, and DFT didn't."]}, "run_times": {"this_property": ["Drawing of randomly displaced supercells: 1 s on 4 vCPUs (Intel Xeon).", "Our DFT code, r²SCAN single point, 46 runs: from 4 s (50 atoms, 12 k-points) to 23 s (50 atoms, 3×3×3 k-mesh) on 16 vCPUs, summing to 9.4 min.", "Our DFT code, r²SCAN single point, 100 runs: from 16 s (30 atoms, 18 k-points) to 45 s (50 atoms, 9 k-points) on 4 vCPUs (Intel Xeon), summing to 45 min.", "Our DFT code, r²SCAN DFPT permittivity and Born charges with their ground state (10 atoms, 6×6×6 k-mesh, further k-points of its own for the field's response): 18 s on 16 vCPUs (Intel Xeon).", "phono3py and FourPhonon, phonon Boltzmann transport with three-phonon scattering and randomly sampled four-phonon processes, after a fit of force constants to given forces (10 atoms, 1,089 three-phonon q-points): 3.6 min on 16 vCPUs (Intel Xeon).", "Together these used 6.5 vCPU-hours."]}}